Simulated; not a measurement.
{"formula": "CaYV2O6", "space_group": "Pc", "property": "refractive index and optical absorption", "method": {"name": "r²SCAN+U by independent particles, moved to HSE06's gap, without excitons, local fields, phonons or spin–orbit coupling", "program": "dft", "known_error": "We have no test on magnets, and in our tests on 54 other crystals with direct gaps over 1.2 eV, it missed the refractive index measured below the gap by 3% on average."}, "notes": ["HSE06 can hold up moments and open a false gap in a compound that is really a metal, as many with one d electron or a mixed valence are.", "The onsets share the error of HSE06's gap. In our tests on seven magnetic oxides of Ti or V, HSE06's gap was 0.9 to 2.2 eV wider than the measured one.", "Coordinates of k are in the reciprocal axes of the conventional cell.", "The remaining notes are on the crystal's structure and ground state.", "In our tests on oxides, the gap in r²SCAN with a U missed measured ones by 0.5 eV on average, and was about as often too wide as too narrow.", "r²SCAN+U can choose the wrong magnetic order, or give one to a crystal that really has none."], "caution": "Some of these results are doubtful; see the notes after them.", "values": {"refractive_index_at_long_wavelengths": 2.45, "electronic_permittivity": 6.04, "refractive_index_at_589_nm": 3.76, "refractive_index_at_589_nm_by_polarisation": {"nearly perpendicular to the ab plane": 2.33, "along b": 4.07, "at 3° from a": 4.88}, "birefringence_at_long_wavelengths": 0.392, "birefringence_at_589_nm": 2.546, "abbe_number": null, "onset_of_direct_absorption_at_1_per_μm_eV": 2.02, "onset_above_band_gap_eV": 0.08, "onset_of_direct_absorption_at_10_per_μm_eV": 2.03, "direct_absorption_at_589_nm_per_μm": 17, "efficiency_of_an_ideal_solar_cell_0.5_μm_thick_by_direct_absorption_percent": 20.5}, "structure": {"cell": {"a": 5.266, "b": 5.505, "c": 9.222, "beta": 124.51}, "sites": [["Ca", "2a", 0, 0.1959, 0], ["Y", "2a", 0.4748, 0.3154, 0.4988], ["V", "2a", 0.2383, 0.2458, 0.7497], ["V", "2a", 0.7383, 0.2465, 0.2491], ["O", "2a", 0.0943, 0.0535, 0.3006], ["O", "2a", 0.3959, 0.4566, 0.202], ["O", "2a", 0.4809, 0.0632, 0.7007], ["O", "2a", 0.573, 0.2805, 0.999], ["O", "2a", 0.8857, 0.2219, 0.4989], ["O", "2a", 0.9972, 0.4462, 0.7916]], "relaxed_in": "r²SCAN+U (U = 1 eV on V)", "starting_structure": "a guess, made by putting other elements into another crystal's structure, and relaxing or resizing it with learned potentials"}, "ground_state": {"method": "r²SCAN+U", "program": "dft", "energy_above_hull_meV_per_atom": 6, "magnetic_order": "antiferromagnetic"}, "notes_on_the_results": {"notes": ["Every transition is moved up by 1.22 eV, which makes the least direct gap 2.02 eV, as in HSE06. The band gap in HSE06 is 1.94 eV, and without phonons nothing is absorbed between the two.", "The transition across r²SCAN+U's least direct gap, at the zone-boundary point k = (0, 0.5, 0), is weak: its Kane energy 2|p|²/m is 0.25 eV, as a mean over polarisations. No transition at that point up to 3.0 eV higher has a mean Kane energy of 1 eV. But absorption is strong just above that gap, so the transition across the least direct gap doesn't describe the edge.", "Some polarisation reaches 1 per μm at 2.02 eV, and at 2.18 eV all of them do, a spread of 0.16 eV. The first polarisation lies along b and the last perpendicular to the ab plane, 90° apart.", "Up to 9 eV, the mean ε₂, smoothed by 0.1 eV, has peaks of 11 at 2.2 eV, 2.1 at 3.3 eV and 1.1 at 3.9 eV.", "Light of 589 nm lies above the direct gap, so the index there is the real part of a complex one, which we haven't tested and which can change fast with the wavelength. The mean index doesn't rise from 656 nm to 486, where it is 3.09 and 1.24, so it has no Abbe number.", "The mean indices, the absorption, its onsets and the efficiency are from n and k averaged over the three principal polarisations, whose permittivities are the eigenvalues of the complex tensor. The electronic permittivity is the mean of those eigenvalues in the static limit, and so needn't be the mean index squared. At 589 nm the three polarisations have indices of 2.33, 4.07 and 4.88, and coefficients 4πk/λ of 0.22, 33 and 19 per μm. The onsets that are given for single polarisations are for linear ones, which needn't be these. Where the polarisations differ much, a real film or powder can be far from their mean, depending on its grains' size and orientation.", "Sunlight (AM1.5G) offers 16.0 mA/cm² above the band gap of 1.94 eV, of which a film 500 nm thick on a mirror, with no reflection at its front, absorbs 13.6 by direct transitions. With only the radiative loss of a perfect absorber with that gap, a film's efficiency would be 20.5%. That is as uncertain as the absorption near the edge.", "The shift exceeds the gap that it corrects, so the strength of the absorption near the edge is uncertain. Where that absorption is strong, the index is uncertain too, even at long wavelengths. In a magnet one shift for all transitions is crude, and those within an ion's own shell, which colour many such crystals, are missing.", "The remaining notes are on the crystal's structure and ground state.", "The crystal's structure is within 0.1 Å of space group Pmn2_1.", "The crystal lies 6 meV per atom above another structure of this formula, one built by analogy with a form of CaNdMn₂O₆, in space group P2_1."]}, "run_times": {"this_property": ["HSE06 single point with band energies, 2 runs (20 atoms, 36 k-points, spin-polarised): 70 s (bands at 1 k-point) and 2.0 min (bands at 7 k-points) on 16 vCPUs (AMD EPYC).", "r²SCAN+U single point with independent-particle optics (20 atoms, 200 k-points, 100-point k-mesh for the optics, 175 bands, k·p interpolation between the k-points, spin-polarised): 2.5 min on 16 vCPUs (AMD EPYC).", "r²SCAN+U single point with independent-particle optics (20 atoms, 200 k-points, 1 k-point for the optics, 65 empty bands, spin-polarised): 3.5 min on 16 vCPUs (AMD EPYC).", "Together these used 2.4 vCPU-hours."]}}